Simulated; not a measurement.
{"formula": "CsAgPS3", "space_group": "C2/m", "property": "orbital make-up of the electronic states", "method": {"name": "r²SCAN+rVV10, with Löwdin's projections of the states", "program": "our DFT code", "known_error": "In our tests on 61 crystals, our DFT code and VASP agreed within 0.05 eV on a centre and 1 point on a share nine times in ten, but another choice of orbitals often changes a share by 10 to 60% of itself, and typically moves a centre by 0.1 eV, or by 0.3 for an early metal's d and 0.7 for a metal's p."}, "notes": ["Our DFT code projects the states on free atoms' orbitals, made orthogonal by Löwdin's method, and our own script averages over energy, so counts and shares are approximate.", "A shell's centre is the mean energy of the middle 80% of its filled states, over all its element's atoms, and its marks are the means around their 10% and 90% points. Its count includes its share of the bonds, so a formally empty shell has one too.", "Energies are from the valence-band top, and states are counted down to −12 eV, or −17 for Cs 5p, P 3p and S 3p. A shell may have gaps between its marks, so its centre is a mean and needn't be a level. Weight in a distant band can pull a mark far out, and the centre too.", "The shares of the highest filled and the lowest empty state are means over any states that are degenerate with them. Those within 0.3 eV can differ, since a flatter band nearby can outweigh that state.", "The empty d shell of Cs isn't projected on, so the other atoms' shares take in part of that weight.", "These states are calculated without spin–orbit coupling, which would split Cs 5p.", "The remaining notes are on the crystal's structure and ground state.", "r²SCAN+rVV10 puts Cu's and Ag's filled d levels too high, so such a compound's gap is typically 0.6 to 1.1 eV too narrow, and can close."], "caution": "Some of these results are doubtful; see the notes after them.", "values": {"filled_shells": {"Cs 5p": {"electrons_per_atom": 6.0, "centre_eV": -7.2, "lower_mark_eV": -7.4, "upper_mark_eV": -6.6}, "Ag 4d": {"electrons_per_atom": 9.8, "centre_eV": -3.29, "lower_mark_eV": -4.5, "upper_mark_eV": -2.1}, "P 3p": {"electrons_per_atom": 2.9, "centre_eV": null, "lower_mark_eV": null, "upper_mark_eV": -2.7}, "S 3p": {"electrons_per_atom": 4.7, "centre_eV": -2.19, "lower_mark_eV": -5.9, "upper_mark_eV": -0.4}}, "shares_within_0.3_eV_of_the_valence_band_top_percent": {"S 3p": 92, "Ag 4d": 5, "P 3p": 1, "the rest": 3}, "shares_within_0.3_eV_of_the_conduction_band_bottom_percent": {"P 3p": 18, "S 3p": 16, "Ag 4d": 2, "the rest": 65}, "shares_of_the_highest_filled_state_percent": {"S 3p": 95, "Ag 4d": 4, "the rest": 1}, "shares_of_the_lowest_empty_state_percent": {"S 3p": 17, "P 3p": 14, "Ag 4d": 1, "the rest": 67}}, "structure": {"cell": {"a": 12.477, "b": 7.081, "c": 7.942, "beta": 110.84}, "sites": [["Cs", "4i", 0.197, 0, 0.7226], ["Ag", "4g", 0, 0.2532, 0], ["P", "4i", 0.4792, 0, 0.3488], ["S", "4i", 0.3105, 0, 0.2185], ["S", "8j", 0.062, 0.2584, 0.317]], "relaxed_in": "r²SCAN+rVV10", "starting_structure": "a calculated one from the Open Quantum Materials Database"}, "ground_state": {"method": "r²SCAN+rVV10", "program": "our DFT code", "energy_above_hull_meV_per_atom": 27, "magnetic_order": "none"}, "notes_on_the_results": {"notes": ["Part of P 3p lies far down, among the s bands, which pull its lower mark down to −12.9 eV, and can pull its centre too, which comes out at −6.92 eV, so neither is given as a value.", "The highest energy at which Cs 5p holds most of the states is −6.81 eV, and the next band begins 0.85 eV above that.", "The rest of the states lies in shells that aren't named, such as most elements' outer s, or in no orbital, as between the atoms. At the conduction-band bottom it is so large that the named shells are a poor description. Most metals' empty p shells aren't projected on, so their neighbours' counts and shares take in part of that weight.", "The remaining notes are on the crystal's structure and ground state.", "The crystal lies 27 meV per atom above another structure of this formula, one built by analogy with a form of CsCuPS₃, in space group P2_1/c."]}, "run_times": {"this_property": ["Our DFT code, r²SCAN+rVV10 single point with density of states (12 atoms, 100 k-points, 800-point k-mesh for the density of states): 42 s on 16 vCPUs (Intel Xeon)."]}}